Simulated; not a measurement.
{"material": "amorphous SiO₂/largely crystalline HfO₂ with an oxide layer of 75% Li and 25% Pb", "family": "dipole layers between amorphous silica and largely crystalline hafnia", "design": {"dopant": "Li", "codopant": "Pb", "share": 25}, "added_cations_1e14_per_cm2": {"Li": 5.44, "Pb": 1.81}, "method": "Learned potentials made this structure. NEP89 quenched the two films, and PET-MAD relaxed them, and then, with every mass set to 25 u, melted the middle of the stack at 5000 K, held it at 3200 K for 4.5 ps, cooled it to 1400 K in 9 ps and then to 100 K, and relaxed it. r²SCAN at 500 eV (PAW, Γ point, dipole correction) then relaxed it for up to 12 steps, towards 0.12 eV/Å. Atoms tagged 0 stayed where the potentials put them, and those tagged 2 moved as one body. The undoped stacks' and crystalline oxides' values were calculated beforehand in the DFT code, with the same PAW files. A threshold shift is the vacuum step of a blank, which is the same stack with a layer of HfO₂, less this stack's.", "check_against_measurements": "This method missed its check: for six elements, differences between mean shifts were 0.32 V off, where 0.25 was allowed and predicting no change gives 0.44. That supports a large change's direction, and not its size. The other quantities are unchecked. No measured shift was compared for Li. No measured shift was compared for Pb.", "limits": "There is no silicon channel, gate metal or fixed charge, and the layer was put at the interface by hand. The potentials have no explicit long-range electrostatics. PET-MAD's energies favour large dipoles more than r²SCAN's do, so it probably exaggerates differences between layers. The slab's free faces can set its gap. The melt's height is fixed by an assumed volume for each oxide, which the added thickness mostly repeats.", "note": "This is one small glass. Its step scatters from glass to glass by 0.6 to 1.2 V, depending on the layer, so only the mean of many is a prediction. A state's shares are as the DFT code divides it among the atoms, and another division would give other shares.", "zero_of_the_shifts": "The blank only adds HfO₂ to HfO₂, which should shift nothing, yet its vacuum step lies 0.26 ± 0.05 V from that of the stack with no layer, for an unknown cause. So the zero of these shifts is unsure by about that much, and those from the blank were mostly more negative than the measured ones.", "threshold_shift_of_all_cells_V": {"mean": -0.996, "standard_error": 0.079, "cells": 126, "mean_from_the_stack_with_no_layer": -0.726}, "r2SCAN": {"vacuum_step_hafnia_less_silica_eV": 0.704, "slab_gap_eV": 2.975, "highest_filled_state_shares": {"Si": 0.0, "O": 0.95, "Hf": 0.05, "Li": 0.0, "Pb": 0.0}, "lowest_empty_state_shares": {"Si": 0.06, "O": 0.44, "Hf": 0.0, "Li": 0.01, "Pb": 0.5}, "threshold_shift_V": -2.32, "largest_force_left_eV_per_angstrom": 0.093, "dopants": {"Li": {"effective_coordination_number": 2.89, "oxygen_bond_angstrom": 1.981, "share_of_its_oxygens_on_Si": 0.5, "share_of_its_oxygens_on_Hf": 0.72}, "Pb": {"effective_coordination_number": 2.73, "oxygen_bond_angstrom": 2.245, "share_of_its_oxygens_on_Si": 0.5, "share_of_its_oxygens_on_Hf": 0.5}}, "Si_O_Si_bridges": 43, "oxygens_on_one_Si": 10, "O_O_bonds": 0}, "structure_from_the_learned_potentials": {"cell_angstrom": [10.5, 10.5, 28.0], "elements": "Si O Si O O O O O O Si O O O O Si Si O Si O Si O O O O Si O Si Si O O Si O O Si Si Si O O O Si O Si O O O Si Si Si Si O O O O O O O O O O O Si Si O O Si O O Si O O O O Hf O O O O O O O O O O O Hf Hf Hf O Hf O O O O O Hf Hf O O Hf O Hf O O O Hf O O O O Hf Hf O O Hf O O O O Hf Hf O O Hf Hf O O Hf O O Hf O O O Hf Hf O O O Hf O Hf O Hf O Li O Pb Li Li Li O Li O Li Pb O O", "tags": "1110101011001010111000011000011000001001101011011110011011100010000111001111212221121112122211122121222212112221222121112112111221111221122122221111111111111", "positions_angstrom": [[7.367, 0.731, 11.368], [0.212, 0.743, 10.553], [3.425, 8.005, 12.586], [9.895, 1.526, 6.225], [6.493, 4.125, 12.853], [2.95, 8.216, 5.503], [3.226, 6.997, 13.826], [3.954, 6.67, 8.928], [8.641, 0.707, 12.35], [10.174, 0.191, 12.034], [7.539, 0.433, 5.456], [5.524, 9.154, 5.428], [2.346, 7.636, 11.38], [8.316, 4.594, 7.868], [6.203, 8.541, 11.381], [4.426, 3.384, 8.751], [5.305, 3.745, 15.146], [7.024, 5.157, 8.753], [1.746, 2.765, 10.472], [0.412, 2.685, 6.768], [1.203, 8.597, 7.414], [1.874, 0.763, 8.392], [1.94, 2.366, 6.352], [6.472, 6.696, 8.368], [9.167, 7.676, 12.118], [10.326, 4.081, 6.203], [7.068, 9.426, 5.898], [8.041, 10.284, 8.498], [0.317, 2.795, 8.397], [5.621, 8.608, 9.873], [3.089, 3.115, 11.419], [9.375, 7.399, 7.448], [2.1, 6.208, 6.997], [9.219, 7.242, 5.831], [4.06, 9.236, 6.157], [2.875, 1.327, 7.202], [0.367, 0.724, 13.378], [3.12, 4.274, 8.422], [8.546, 5.795, 5.506], [7.545, 3.802, 11.598], [6.197, 10.159, 11.893], [1.636, 7.568, 6.224], [7.689, 7.894, 11.412], [5.764, 4.244, 8.397], [7.315, 4.876, 10.341], [6.783, 3.672, 14.455], [8.265, 1.59, 6.333], [5.149, 7.712, 8.609], [1.039, 7.114, 10.601], [4.349, 2.951, 10.31], [7.784, 10.369, 10.052], [0.289, 7.352, 5.298], [3.415, 0.221, 6.158], [10.277, 6.572, 11.519], [7.576, 2.243, 14.518], [9.588, 9.929, 8.162], [9.043, 3.861, 12.107], [7.019, 2.269, 11.093], [10.013, 9.069, 12.054], [7.849, 1.303, 7.912], [10.303, 8.498, 8.212], [2.657, 5.803, 8.472], [1.475, 5.921, 9.592], [7.112, 9.356, 7.53], [8.732, 4.411, 6.324], [4.313, 8.902, 7.709], [8.168, 8.371, 5.297], [0.998, 1.735, 9.464], [5.031, 7.755, 12.184], [0.245, 8.213, 9.718], [4.19, 2.051, 7.848], [7.878, 3.098, 5.832], [4.272, 9.732, 17.571], [2.671, 3.018, 16.52], [0.854, 6.241, 18.987], [8.804, 6.982, 16.836], [0.768, 4.346, 22.702], [3.274, 1.812, 12.376], [4.27, 4.347, 22.703], [0.769, 9.596, 22.703], [9.521, 1.937, 20.693], [4.269, 0.623, 19.094], [3.012, 4.526, 12.082], [7.77, 9.594, 22.702], [2.003, 7.051, 15.381], [4.313, 4.295, 16.832], [5.851, 7.092, 18.556], [4.271, 9.595, 22.703], [2.64, 6.925, 18.595], [6.02, 9.912, 20.883], [6.018, 1.939, 20.694], [9.521, 9.912, 20.882], [8.625, 9.882, 15.27], [4.176, 8.352, 19.018], [0.895, 4.064, 16.453], [2.519, 8.445, 22.274], [4.266, 7.155, 22.64], [10.493, 3.026, 14.989], [9.521, 3.195, 22.275], [7.801, 4.741, 15.126], [4.27, 5.78, 21.173], [7.772, 4.346, 22.703], [7.772, 7.153, 22.643], [4.271, 1.905, 22.65], [9.3, 8.034, 15.273], [2.52, 4.664, 20.884], [2.72, 8.171, 16.939], [0.692, 8.491, 15.089], [9.521, 4.659, 20.88], [6.02, 3.195, 22.276], [9.521, 8.444, 22.274], [7.889, 0.862, 19.052], [0.77, 7.153, 22.647], [4.271, 0.533, 21.177], [2.514, 7.191, 20.689], [2.689, 5.589, 16.772], [0.771, 1.904, 22.649], [2.506, 0.322, 17.177], [7.89, 5.137, 17.142], [9.482, 2.323, 18.528], [2.522, 1.942, 20.695], [5.689, 0.636, 16.984], [9.352, 1.379, 14.827], [2.52, 3.197, 22.278], [9.6, 4.153, 17.411], [0.713, 0.826, 19.097], [2.562, 1.948, 18.409], [6.021, 4.662, 20.885], [6.021, 7.188, 20.691], [6.131, 1.777, 18.541], [7.636, 6.09, 19.009], [0.968, 3.172, 18.412], [4.456, 3.063, 18.355], [7.771, 0.53, 21.176], [0.77, 5.782, 21.173], [9.733, 1.257, 16.835], [5.865, 5.658, 17.045], [7.77, 1.903, 22.645], [0.772, 0.532, 21.176], [4.234, 5.78, 19.0], [7.772, 5.779, 21.174], [9.523, 7.188, 20.691], [6.02, 8.445, 22.273], [2.521, 9.916, 20.886], [4.516, 5.013, 13.02], [7.432, 3.227, 18.024], [3.781, 0.204, 10.995], [9.554, 4.599, 14.076], [0.108, 4.396, 11.29], [7.073, 9.959, 16.518], [3.206, 9.571, 12.856], [9.544, 6.831, 18.825], [0.527, 5.729, 15.281], [2.299, 0.699, 13.631], [0.486, 9.843, 17.54], [8.814, 7.156, 13.579], [5.971, 8.541, 17.214]]}, "structure_after_r2SCAN": {"cell_angstrom": [10.5, 10.5, 28.0], "elements": "Si O Si O O O O O O Si O O O O Si Si O Si O Si O O O O Si O Si Si O O Si O O Si Si Si O O O Si O Si O O O Si Si Si Si O O O O O O O O O O O Si Si O O Si O O Si O O O O Hf O O O O O O O O O O O Hf Hf Hf O Hf O O O O O Hf Hf O O Hf O Hf O O O Hf O O O O Hf Hf O O Hf O O O O Hf Hf O O Hf Hf O O Hf O O Hf O O O Hf Hf O O O Hf O Hf O Hf O Li O Pb Li Li Li O Li O Li Pb O O", "tags": "1110101011001010111000011000011000001001101011011110011011100010000111001111212221121112122211122121222212112221222121112112111221111221122122221111111111111", "positions_angstrom": [[7.362, 0.779, 11.346], [0.17, 0.756, 10.504], [3.477, 7.982, 12.54], [9.895, 1.526, 6.225], [6.482, 4.197, 12.757], [2.95, 8.216, 5.503], [3.278, 6.946, 13.746], [3.954, 6.67, 8.928], [8.633, 0.764, 12.328], [10.166, 0.248, 12.009], [7.539, 0.433, 5.456], [5.524, 9.154, 5.428], [2.384, 7.656, 11.328], [8.316, 4.594, 7.868], [6.246, 8.571, 11.337], [4.426, 3.384, 8.751], [5.249, 3.979, 15.008], [7.023, 5.164, 8.744], [1.77, 2.718, 10.468], [0.412, 2.685, 6.768], [1.203, 8.597, 7.414], [1.874, 0.763, 8.392], [1.94, 2.366, 6.352], [6.46, 6.693, 8.321], [9.181, 7.73, 12.089], [10.326, 4.081, 6.203], [7.068, 9.426, 5.898], [8.041, 10.284, 8.498], [0.317, 2.795, 8.397], [5.648, 8.626, 9.831], [3.092, 3.088, 11.427], [9.375, 7.399, 7.448], [2.1, 6.208, 6.997], [9.219, 7.242, 5.831], [4.06, 9.236, 6.157], [2.875, 1.327, 7.202], [0.399, 0.841, 13.296], [3.12, 4.274, 8.422], [8.546, 5.795, 5.506], [7.561, 3.841, 11.561], [6.203, 10.186, 11.861], [1.636, 7.568, 6.224], [7.733, 7.931, 11.314], [5.764, 4.244, 8.397], [7.335, 4.921, 10.312], [6.753, 3.828, 14.372], [8.265, 1.59, 6.333], [5.15, 7.708, 8.602], [1.052, 7.114, 10.603], [4.348, 2.987, 10.316], [7.786, 10.395, 10.043], [0.289, 7.352, 5.298], [3.415, 0.221, 6.158], [10.312, 6.613, 11.555], [7.524, 2.389, 14.458], [9.588, 9.929, 8.162], [9.058, 3.869, 12.071], [7.026, 2.309, 11.035], [10.019, 9.13, 12.023], [7.849, 1.303, 7.912], [10.303, 8.498, 8.212], [2.657, 5.803, 8.472], [1.481, 5.927, 9.586], [7.112, 9.356, 7.53], [8.732, 4.411, 6.324], [4.313, 8.902, 7.709], [8.168, 8.371, 5.297], [0.992, 1.732, 9.457], [5.074, 7.785, 12.124], [0.247, 8.202, 9.71], [4.19, 2.051, 7.848], [7.878, 3.098, 5.832], [4.289, 9.938, 17.386], [2.705, 3.236, 16.384], [0.864, 6.466, 18.794], [8.858, 7.171, 16.696], [0.791, 4.57, 22.522], [3.317, 1.785, 12.374], [4.292, 4.571, 22.522], [0.792, 9.82, 22.523], [9.544, 2.161, 20.513], [4.283, 0.824, 18.902], [2.88, 4.465, 12.138], [7.792, 9.818, 22.522], [2.001, 7.217, 15.244], [4.319, 4.556, 16.777], [5.876, 7.318, 18.379], [4.294, 9.819, 22.522], [2.644, 7.155, 18.428], [6.043, 10.136, 20.703], [6.041, 2.163, 20.513], [9.544, 10.136, 20.702], [8.65, 10.082, 15.12], [4.2, 8.57, 18.835], [0.918, 4.255, 16.312], [2.542, 8.669, 22.093], [4.289, 7.379, 22.46], [10.494, 3.225, 14.828], [9.543, 3.419, 22.095], [7.779, 4.903, 15.005], [4.293, 6.004, 20.992], [7.795, 4.57, 22.523], [7.795, 7.378, 22.463], [4.294, 2.129, 22.469], [9.341, 8.244, 15.166], [2.542, 4.888, 20.704], [2.74, 8.378, 16.748], [0.728, 8.661, 14.862], [9.544, 4.883, 20.7], [6.043, 3.419, 22.096], [9.544, 8.668, 22.094], [7.91, 1.072, 18.865], [0.793, 7.377, 22.467], [4.294, 0.757, 20.997], [2.537, 7.415, 20.509], [2.66, 5.787, 16.648], [0.794, 2.128, 22.468], [2.517, 0.524, 16.973], [7.912, 5.333, 17.015], [9.493, 2.524, 18.374], [2.544, 2.166, 20.514], [5.69, 0.853, 16.792], [9.346, 1.591, 14.694], [2.543, 3.421, 22.097], [9.621, 4.337, 17.254], [0.736, 1.026, 18.911], [2.588, 2.146, 18.235], [6.044, 4.887, 20.704], [6.044, 7.412, 20.511], [6.15, 1.972, 18.366], [7.655, 6.31, 18.837], [0.989, 3.361, 18.251], [4.473, 3.276, 18.234], [7.794, 0.754, 20.995], [0.792, 6.006, 20.993], [9.764, 1.456, 16.67], [5.897, 5.88, 16.879], [7.793, 2.128, 22.465], [0.794, 0.756, 20.996], [4.247, 5.987, 18.788], [7.795, 6.003, 20.993], [9.546, 7.412, 20.511], [6.043, 8.669, 22.092], [2.544, 10.14, 20.705], [4.304, 4.864, 13.306], [7.428, 3.434, 17.847], [3.765, 0.165, 11.02], [9.508, 4.837, 14.073], [0.309, 4.296, 11.614], [7.041, 10.171, 16.276], [3.242, 9.54, 12.867], [9.567, 7.08, 18.652], [0.523, 5.915, 15.131], [2.31, 0.72, 13.678], [0.494, 10.051, 17.368], [8.769, 7.272, 13.547], [5.992, 8.753, 17.023]]}, "run_times": ["melt and quench of 2 cells with the learned potential PET-MAD, 64 runs (157 atoms): 3,296 to 5,521 s each on 4 vCPUs (AMD EPYC, Intel Xeon).", "r²SCAN relaxation, 126 runs (157 atoms): 100 to 691 s each on 16 vCPUs (AMD EPYC, Intel Xeon).", "HSE06 single point, 4 runs (157 atoms): 333 to 671 s each on 16 vCPUs (AMD EPYC, Intel Xeon)."]}